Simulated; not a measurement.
{"formula": "Zr2Pd2Zn3", "space_group": "C2/m", "property": "optical response and colour of a metal", "method": {"name": "r²SCAN", "program": "dft", "known_error": "In our tests on 21 metals, its reflectance near 633 nm missed the measured one by 4 percentage points in the median, but by 19 to 28 in copper, TiN and AuAl₂, and in an earlier test by 38 in VN."}, "notes": ["The spectrum is that of independent particles, without local fields or spin–orbit coupling. The free electrons' damping isn't calculated, but taken as 0.1 eV. The transitions between bands are smeared by 0.1 eV, and their lifetimes, which would smooth peaks and dips, are left out.", "A reflectance is a flat surface's at normal incidence, and the colour is that of its mirror reflection in daylight. They and ε are means over polarisations. The film is free-standing and has that mean ε, and the sunlight is AM1.5G. The sphere is far smaller than the wavelength, and a value for a range is a mean over photon energy.", "The lowest plasmon is taken as the first energy at which ε₁ rises through zero with an ε₂ under 2, or under 5 if that zero is sharp. The strongest peak of energy loss can lie far higher. Over 8 eV ε₁ often grazes zero, so the plasmon can be many eV wide, and another zero could have counted. Its energy hasn't been tested against measurement."], "values": {"unscreened_plasma_energy_of_free_electrons_eV": 3.8, "least_unscreened_plasma_energy_over_polarisations_eV": 3.25, "polarisation_of_plasmon_and_onset": "in the direction in which the crystal conducts best", "lowest_plasmon_eV": 13.56, "interband_onset_eV": null, "reflectance_percent": {"450 nm": 49, "550 nm": 52, "633 nm": 55, "650 nm": 57}, "permittivity_at_633_nm": {"ε1": -4.4, "ε2": 17}, "interband_ε2": {"0.5 eV": 60, "0.75 eV": 52, "1 eV": 40, "1.25 eV": 33, "1.5 eV": 27, "2 eV": 17, "3 eV": 11, "5 eV": 9.7}, "plasmonic_quality_−ε1/ε2_at_633_nm": 0.26, "colour_CIELAB": {"L*": 78, "a*": 0, "b*": 3, "C*": 3}, "sunlight_absorbed_by_an_opaque_piece_percent": 41, "daylight_through_a_10_nm_film_percent": 28, "width_of_hyperbolic_range_eV": 0.0, "absorption_of_a_small_sphere_in_water_um2_per_um3": {"400 to 700 nm": 19, "700 to 1350 nm": 5.2}, "mean_interband_ε2_from_800_to_2500_nm": 41}, "structure": {"cell": {"a": 9.183, "b": 4.313, "c": 6.321, "beta": 110.39}, "sites": [["Zr", "4i", 0.3548, 0, 0.2355], ["Pd", "4i", 0.351, 0, 0.7953], ["Zn", "2a", 0, 0, 0], ["Zn", "4i", 0.1103, 0, 0.4316]], "relaxed_in": "r²SCAN", "starting_structure": "a calculated one from the Alexandria database"}, "ground_state": {"method": "r²SCAN", "program": "dft", "energy_above_hull_meV_per_atom": 19, "magnetic_order": "none"}, "notes_on_the_results": {"notes": ["The free electrons' plasma energy is 3.80 eV (4.3 along b, 3.7 at 6° from c and 3.3 nearly perpendicular to the bc plane). The plasmon is given for light polarised in the direction in which the crystal conducts best. That polarisation's ε₁ first rises through zero at 2.09 eV, but with an ε₂ of 13 that is too damped to count as a plasmon. The lowest zero that is sharp, or has little loss, is the plasmon at 13.56 eV.", "For light polarised in the direction in which the crystal conducts best, the ε₂ of the transitions between bands is already over 1 at 0.3 eV, the lowest energy that is looked at, so no onset is given. A clear window, in which it stays under 1 just above the plasmon, is looked for only where the plasmon lies under 5 eV.", "At 633 nm, by axis, ε is −10 + 23i at 50° from a, −2.7 + 13i along b and −0.52 + 16i at 30° from c. Depending on the polarisation, the reflectance runs from 51 to 64%, a contrast of 14 points by the unrounded values.", "The absorption of a small sphere of it in water has no strong, clear peak between 0.5 and 5 eV, but rises to 49 μm² per μm³ by 5 eV. The sphere's plasmon needs ε₁ near −3.5 and a small ε₂.", "From 2.01 eV to 5.61 eV, ε₁ is negative for one polarisation and positive for another, and that is the widest of several such stretches. But to count as hyperbolic it has to be larger in size than ε₂ in both, and no such range is 0.05 eV wide. Within that stretch it comes nearest at 3.36 eV, where ε is −1.5 + 8.3i perpendicular to the bc plane and 1.7 + 9.3i along c."]}, "run_times": {"this_property": ["r²SCAN single point with independent-particle optics (7 atoms, 480 k-points, 240-point k-mesh for the optics, 105 bands, k·p interpolation between the k-points): 1.8 min on 4 vCPUs (AMD EPYC)."]}}